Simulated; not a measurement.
{"formula": "Cu3CoCr8Se16", "space_group": "P-4m2", "property": "band gap", "method": {"name": "HSE06, without phonons or spin–orbit coupling", "program": "dft", "known_error": "In our tests HSE06 left no gap in two magnets that are measured to have one of about 1 eV or more."}, "notes": ["The calculation keeps the crystal's symmetry, so it could miss a gap that needs orbitals or charges to order, or atoms to pair.", "The remaining notes are on the crystal's structure and ground state.", "Without a U, r²SCAN can turn an insulating sulfide or selenide with moments into a metal, as r²SCAN did GaV₄S₈ in our tests, though most such metals had no gap in HSE06 either.", "r²SCAN can give a metal moments that are too large, or that the real one lacks, and can choose the wrong order."], "caution": "The crystal's structure or ground state is in some doubt; see the notes after the results.", "structure": {"cell": {"a": 7.352, "c": 10.375}, "sites": [["Cu", "1a", 0, 0, 0], ["Cu", "2g", 0, 0.5, 0.2496], ["Co", "1c", 0.5, 0.5, 0.5], ["Cr", "4j", 0.2477, 0, 0.3746], ["Cr", "4k", 0.2499, 0.5, 0.8765], ["Se", "4j", 0.2346, 0, 0.6185], ["Se", "4j", 0.2645, 0, 0.1314], ["Se", "4k", 0.2354, 0.5, 0.6321], ["Se", "4k", 0.2643, 0.5, 0.1179]], "relaxed_in": "r²SCAN", "starting_structure": "a calculated one from the Materials Project"}, "values": {"band_gap_eV": 0.0}, "ground_state": {"method": "r²SCAN", "program": "dft", "energy_above_hull_meV_per_atom": 2, "band_gap_eV": 0.0, "magnetic_order": "ferrimagnetic", "kind_of_order_is_decided_in_this_method": false}, "notes_on_the_results": {"notes": ["Neither spin has a gap at the Fermi level in HSE06.", "The remaining notes are on the crystal's structure and ground state.", "The magnetic order is undecided, since the lowest states are too close to rank with confidence."]}, "run_times": {"this_property": ["HSE06 single point with band energies, 2 runs (28 atoms, 18 k-points, bands at 8 k-points, spin-polarised): 2.5 to 2.6 min each on 32 vCPUs (AMD EPYC).", "PBEsol+U single point, 6 runs (28 atoms, 4 k-points, spin-polarised): 20 to 27 s each on 4 vCPUs (AMD EPYC), summing to 2.4 min.", "PBEsol+U search for the lowest filling of the orbitals (28 atoms, 4 k-points, spin-polarised, light settings): 3.2 min on 4 vCPUs (AMD EPYC).", "Together these used 3.1 vCPU-hours."]}}